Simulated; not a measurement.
{"series": "Guests making the same hops into vacancies of amorphous Ti₄₂Si₈N₅₀, in which only the guest changes", "guest": "Pt", "host": "amorphous Ti₄₂Si₈N₅₀", "what": "One Pt atom on a site of Ti, hopping into a vacancy of that site's element beside it. A real glass needn't diffuse by vacancies, which can close up, above all when it's warm.", "method": "Plane-wave PAW DFT in our DFT code, in neutral cells at the host's own lattice, with a Gaussian smearing of 0.1 eV and no vibrational terms. r²SCAN relaxed the atoms to about 0.025 eV/Å, and ran climbing-image elastic bands to 0.06, at the one k-point (¼, ¼, ¼) and without the program's default test that a top has only one unstable direction. Its energies are single points with a search for lower electronic states, on a shifted 2×2×2 mesh, with a smooth cutoff centred on 570 eV, and are extrapolated to no smearing. PBEsol and RPBE have the same structures, scaled to the host's volume in that functional, with no relaxation or search of their own, so a very low barrier can come out negative. They start from r²SCAN's state, or for a foreign guest from V to Ni afresh, with a moment on it.", "search": "The learned potential PET-MAD-S 1.6 tried 24 random vacancies, each with up to three of its nearest like atoms. 20 stayed open at both ends of a hop with a barrier, and each took its easiest such hop. r²SCAN ran 12 of them for the host's own atom, and these are among those that it confirmed. So they aren't a fair sample of all its sites, and probably favour that atom over a guest. A guest starts from that atom's band. The potential also relaxed three bowed paths for it, and r²SCAN ran the lowest that went another way, if that was about as low. Other neighbours' hops, and the vacancy's way back round the guest, weren't tried.", "definitions": "The substitution energy is that of exchanging a host atom for the guest, with both elements as reservoirs. It and the binding count from any lower state to which the host relaxed once its atom was put back (host_settled_by_eV). A vacancy's formation energy is against its own element too. The binding is positive where the guest makes the vacancy cheaper to form. The barrier is the path's top over its start. The activation over the host's own atom is the guest's barrier, less that atom's on the same hop and less the binding. An element's reference is its crystal, relaxed in each functional: face-centred cubic Pt; hexagonal close-packed Ti. A rate is (kT/h) exp(−barrier/kT), with that prefactor assumed, for a guest that is already at the start. It ignores the hop back, and so is no rate of diffusion. Neighbours lie within 0.45 Å of the sum of the two covalent radii. Charges and volumes are Bader's, and are null where the program warned of unstable basins at or beside the guest, and for Be, whose charges proved erratic. Moments are Hirshfeld's, and in a host that is otherwise no magnet a small one on the cell alone may be an artefact. atoms_near lists those within 3.6 Å of the guest, by their x, y and z from it in Å. band is at the one k-point, and gives each image's distance of the guest from its start in Å, and its energy in eV. Of the other bands, an unfinished one was usually stopped as too high, so its top is no saddle, and one to no well ends under 0.05 eV below its top. band's_warnings are the program's own codes. estimated_change_at_a_relaxed_volume_eV comes from the pressures and the bulk modulus, and isn't included in any value.", "lab_check": "This sort of host hasn't been checked. In metallic glasses, changes between guests in the main method's mean activation over the host's own atom missed those in measured activation energies of diffusion by 105% of their size.", "known_errors": "Sites differ, and one guest's barriers in one host scatter by a median 60% of their mean. A missed path leaves a barrier too high. Twice as many bowed paths from another seed moved 48 barriers by a mean of 0.000 eV (0.0% of their mean size). Going from the one k-point to the mesh moved 1309 barriers of voids and vacancies by a mean of 0.05 eV (5% of their mean size), and a 3×3×3 mesh then moved 16 voids' barriers by a mean of 0.02 eV (1% of their mean size). VASP's r²SCAN, on the same structures, differed from 23 barriers by a mean of 0.005 eV (0.5% of their mean size). The test of a top's order left 13 voids' barriers unchanged, 12 of them in metallic glasses. Three more, in trial cells of nitrides, gave no comparison, as the repeat found a lower start. No larger cell was tried.", "the_host": {"cells": "3 periodic cells with no surface, chosen from four or five for a low energy and no strong Bragg peak, though so small a cell can be partly ordered or demixed. Learned potentials quenched them from the melt (NEP89, under 1 GPa, at about 100 and 400 K/ps; PET-MAD-S 1.6 at about 200 K/ps), with springs to keep hot anions from pairing. The learned PET-MAD-S 1.6 annealed each briefly and kept whichever of 560 or more local disturbances, swaps of unlike atoms among them, lowered it, and r²SCAN relaxed it to about zero stress. Such a glass can still settle further, and a deposited film can be more porous, less pure or crystalline.", "atoms_in_a_cell": {"N": 60, "Si": 10, "Ti": 50}, "in_r²SCAN_without_spin": {"density_g_cm3": 4.37, "one_cell's_rough_bulk_modulus_GPa": 180, "states_at_the_Fermi_level_per_eV_and_atom": 0.34, "mean_Bader_charges_e": {"N": -1.82, "Si": 1.97, "Ti": 1.79}}}, "over_the_hops": {"on_Ti_sites": {"substitution_energy_eV": {"count": 4, "mean": {"r²SCAN": 2.82, "PBEsol": 3.06, "RPBE": 2.7}, "r²SCAN's_range": [1.96, 4.41], "r²SCAN's_standard_error": 0.54, "methods'_agreement_beyond_0.05_eV": {"on_each_member's_sign": {"agree": 4, "disagree": 0}, "on_each_pair's_order": {"agree": 5, "disagree": 0, "too_close_to_tell": 1}}}, "activation_over_the_host's_own_atom_eV": {"count": 2, "mean": {"r²SCAN": 0.28, "PBEsol": 0.03, "RPBE": 0.19}, "r²SCAN's_range": [-0.54, 1.11], "r²SCAN's_standard_error": 0.82, "methods'_agreement_beyond_0.05_eV": {"on_each_member's_sign": {"agree": 2, "disagree": 0}, "on_each_pair's_order": {"agree": 1, "disagree": 0}}}}}, "hops": [{"hop": 1, "cell": 1, "between_sites_of": "Ti", "left_the_site": "With no vacancy beside it, the guest slid 1.1 Å off the site.", "substitution_energy_eV": {"r²SCAN": 2.49, "PBEsol": 2.91, "RPBE": 2.49}, "activation_over_the_host's_own_atom_eV": {"r²SCAN": -0.54, "PBEsol": -0.99, "RPBE": -0.62}, "barrier_of_the_host's_own_atom_eV": {"r²SCAN": 1.4, "PBEsol": 1.41, "RPBE": 1.25}, "vacancy's_formation_energy_with_no_guest_eV": {"r²SCAN": 3.11, "PBEsol": 3.57, "RPBE": 2.77}, "in_r²SCAN": {"with_no_vacancy": {"distance_from_the_site_Å": 1.1, "neighbours": {"N": {"count": 2, "shortest_Å": 2.05, "mean_Å": 2.06}, "Ti": {"count": 8, "shortest_Å": 2.53, "mean_Å": 2.92}}, "charge_e": -0.21, "volume_Å³": 20.0, "moment_μB": 0.0, "cell's_moment_μB": 0.5}, "at_the_start": {"neighbours": {"N": {"count": 3, "shortest_Å": 2.02, "mean_Å": 2.09}, "Ti": {"count": 7, "shortest_Å": 2.68, "mean_Å": 2.88}}, "charge_e": -0.02, "volume_Å³": 18.4, "moment_μB": 0.0, "cell's_moment_μB": 0.6, "atoms_near": "N -1.16 0.66 -1.52; N 1.91 -0.74 0.44; N -1.27 -1.04 1.39; Ti 2.39 0.55 -1.07; N 0.39 2.02 1.74; Ti -0.34 -0.75 -2.63; Ti 1.43 -2.25 -0.72; Ti -1.17 -2.62 0.18; Ti -0.02 2.19 -1.87; Ti -2.86 -0.34 0.52; N 1.64 -0.97 -2.30; N 1.70 2.40 -0.87; Ti -1.11 0.28 3.06; Si 1.52 2.88 0.77; N -0.76 -2.71 -1.92; N -1.43 3.11 0.06; Si -1.15 2.83 1.72; N -2.97 -1.89 -0.65; N -2.45 1.66 2.02"}, "at_the_top": {"neighbours": {"N": {"count": 3, "shortest_Å": 2.02, "mean_Å": 2.13}, "Ti": {"count": 7, "shortest_Å": 2.68, "mean_Å": 2.99}}, "charge_e": 0.01, "volume_Å³": 20.1, "moment_μB": 0.0, "cell's_moment_μB": 0.3, "atoms_near": "N 1.95 -0.54 0.10; N -1.62 -0.83 0.95; N -1.04 0.91 -1.86; N 0.34 2.21 1.46; Ti 1.36 -2.07 -1.02; Ti -1.25 -2.53 -0.11; Ti 2.39 0.75 -1.35; Ti -0.37 -0.54 -2.93; Ti -1.21 0.51 2.72; N 1.59 -0.73 -2.57; Ti -3.21 -0.51 -0.02; N 1.67 2.57 -1.14; Ti -0.06 2.48 -2.15; N -0.77 -2.48 -2.21; Si 1.49 3.06 0.50; Ti 3.25 0.17 1.25"}, "moving_most_across_the_top": "the guest", "at_the_end": {"neighbours": {"N": {"count": 3, "shortest_Å": 2.09, "mean_Å": 2.22}, "Si": {"count": 1, "shortest_Å": 2.35, "mean_Å": 2.35}, "Ti": {"count": 8, "shortest_Å": 2.6, "mean_Å": 2.95}}, "charge_e": -0.61, "volume_Å³": 19.3, "moment_μB": 0.0, "cell's_moment_μB": 0.2}, "jump_Å": 2.6, "neighbours_left_behind": 5, "other_atoms_that_moved_over_1_Å": [], "band": [[0.0, 0.0], [0.3, 0.29], [0.8, -0.02], [0.8, -0.15], [0.9, -0.07], [2.2, -0.37], [2.6, -0.81], [2.6, -0.78]], "band's_warnings": ["neb_end_point"], "other_bands'_tops_eV": ["0.29"], "moved_with_spin": false, "rise_in_the_cell's_pressure_from_start_to_top_GPa": -0.15, "estimated_change_at_a_relaxed_volume_eV": {"barrier": 0.0}}}, {"hop": 2, "cell": 1, "between_sites_of": "Ti", "no_binding": "The guest's places with and without the vacancy are 1.3 Å apart, so the difference between two sites might count as binding.", "substitution_energy_eV": {"r²SCAN": 2.42, "PBEsol": 2.63, "RPBE": 2.47}, "barrier_of_the_host's_own_atom_eV": {"r²SCAN": 1.17, "PBEsol": 1.16, "RPBE": 1.02}, "in_r²SCAN": {"with_no_vacancy": {"distance_from_the_site_Å": 0.9, "neighbours": {"N": {"count": 3, "shortest_Å": 2.06, "mean_Å": 2.14}, "Ti": {"count": 8, "shortest_Å": 2.44, "mean_Å": 2.83}}, "charge_e": -0.3, "volume_Å³": 20.0, "moment_μB": 0.0}, "at_the_start": {"neighbours": {"N": {"count": 2, "shortest_Å": 2.01, "mean_Å": 2.02}, "Si": {"count": 1, "shortest_Å": 2.37, "mean_Å": 2.37}, "Ti": {"count": 5, "shortest_Å": 2.66, "mean_Å": 2.81}}, "charge_e": -0.54, "volume_Å³": 22.0, "moment_μB": 0.0, "atoms_near": "N -0.19 1.77 -0.93; N -0.27 -1.83 0.82; Si 2.28 0.63 -0.04; Ti 1.51 -1.09 1.91; Ti -1.77 -1.95 -0.50; Ti -1.79 0.78 -1.91; Ti -1.29 2.58 0.35; N -1.08 -1.36 -2.36; Ti 0.87 1.61 -2.50; N 2.59 0.84 1.72; N -1.84 1.73 2.06; Ti -1.57 -0.10 3.05; N 0.11 -1.11 3.26; N 1.94 -0.13 -2.87; Ti 0.67 -3.46 0.34; N -3.27 -0.69 -1.19; N -2.96 1.91 -0.51; N 0.58 3.26 1.30"}, "at_the_top": {"neighbours": {"N": {"count": 2, "shortest_Å": 2.08, "mean_Å": 2.14}, "Si": {"count": 1, "shortest_Å": 2.28, "mean_Å": 2.28}, "Ti": {"count": 9, "shortest_Å": 2.54, "mean_Å": 3.12}}, "charge_e": -0.68, "volume_Å³": 21.0, "moment_μB": 0.0, "atoms_near": "N -1.18 1.68 -0.31; N -1.19 -1.30 1.30; Si 1.55 1.63 0.38; Ti 0.62 -0.54 2.40; N -1.94 -0.86 -1.85; N 0.88 -2.51 -0.98; Ti -0.04 2.16 -1.84; N 1.28 0.44 -2.58; Ti -2.62 -1.50 0.02; Ti -0.18 -2.91 0.83; N 1.69 1.38 2.16; Ti -2.67 1.12 -1.45; Ti 2.50 -2.13 0.12; Ti -0.83 -2.56 -1.94; N 1.45 -2.39 1.88; Ti 2.96 0.65 -1.48; Ti -0.70 -0.18 -3.33; Ti 1.68 -1.61 -2.54"}, "moving_most_across_the_top": "the guest", "at_the_end": {"neighbours": {"N": {"count": 3, "shortest_Å": 2.35, "mean_Å": 2.39}, "Si": {"count": 1, "shortest_Å": 2.24, "mean_Å": 2.24}, "Ti": {"count": 7, "shortest_Å": 2.51, "mean_Å": 2.91}}, "charge_e": -0.89, "volume_Å³": 20.0, "moment_μB": 0.0, "cell's_moment_μB": 0.4}, "jump_Å": 1.8, "neighbours_left_behind": 4, "other_atoms_that_moved_over_1_Å": [], "band": [[0.0, 0.0], [0.1, 0.07], [0.2, 0.14], [0.7, 0.41], [1.1, 0.51], [1.3, 0.5], [1.5, 0.43], [1.6, 0.47], [1.6, 0.47], [1.8, 0.46]], "band's_warnings": ["neb_end_point"], "moved_with_spin": false, "rise_in_the_cell's_pressure_from_start_to_top_GPa": -0.85, "estimated_change_at_a_relaxed_volume_eV": {"barrier": 0.04}}}, {"hop": 3, "cell": 2, "between_sites_of": "Ti", "no_barrier": "The guest hardly rests at its start, as its path rises by under 0.05 eV, on the band or in the single points.", "left_the_site": "With no vacancy beside it, the guest slid 1.1 Å off the site.", "no_binding": "The pair falls from its start with hardly any barrier, so that is no resting place.", "substitution_energy_eV": {"r²SCAN": 4.41, "PBEsol": 4.5, "RPBE": 4.08}, "barrier_of_the_host's_own_atom_eV": {"r²SCAN": 0.87, "PBEsol": 0.89, "RPBE": 0.82}, "vacancy's_formation_energy_with_no_guest_eV": {"r²SCAN": 3.94, "PBEsol": 4.28, "RPBE": 3.41}, "in_r²SCAN": {"with_no_vacancy": {"distance_from_the_site_Å": 1.1, "neighbours": {"N": {"count": 3, "shortest_Å": 2.0, "mean_Å": 2.11}, "Ti": {"count": 7, "shortest_Å": 2.62, "mean_Å": 2.89}}, "charge_e": -0.04, "volume_Å³": 20.6, "moment_μB": 0.0, "cell's_moment_μB": 0.4}, "at_the_start": {"neighbours": {"N": {"count": 4, "shortest_Å": 2.02, "mean_Å": 2.12}, "Ti": {"count": 6, "shortest_Å": 2.91, "mean_Å": 3.02}}, "charge_e": 0.5, "volume_Å³": 19.2, "moment_μB": 0.0, "cell's_moment_μB": 0.8, "atoms_near": "N 1.09 -0.22 1.69; N -1.76 -0.37 -1.01; N -0.61 1.66 1.24; N 0.85 -1.15 -1.73; Ti -0.40 0.45 2.85; Ti -0.74 -0.81 -2.74; Ti 0.54 2.93 0.26; Ti 2.67 0.54 1.31; Ti -2.14 -2.16 -0.61; N 2.28 2.13 0.08; N -0.53 -3.08 0.20; Ti -2.56 1.41 1.14; N 0.23 3.00 -1.60; N 3.42 -0.43 -0.33; Ti 2.93 1.17 -1.49; Ti -2.87 0.91 -1.90"}}}, {"hop": 4, "cell": 3, "between_sites_of": "Ti", "doubts": ["Some of these results are doubtful; see the notes after them."], "substitution_energy_eV": {"r²SCAN": 1.96, "PBEsol": 2.22, "RPBE": 1.75}, "activation_over_the_host's_own_atom_eV": {"r²SCAN": 1.11, "PBEsol": 1.05, "RPBE": 0.99}, "barrier_of_the_host's_own_atom_eV": {"r²SCAN": 0.74, "PBEsol": 0.69, "RPBE": 0.67}, "vacancy's_formation_energy_with_no_guest_eV": {"r²SCAN": 3.92, "PBEsol": 4.15, "RPBE": 3.42}, "in_r²SCAN": {"with_no_vacancy": {"distance_from_the_site_Å": 0.7, "neighbours": {"N": {"count": 2, "shortest_Å": 2.19, "mean_Å": 2.3}, "Si": {"count": 2, "shortest_Å": 2.32, "mean_Å": 2.36}, "Ti": {"count": 4, "shortest_Å": 2.87, "mean_Å": 3.11}}, "charge_e": -0.99, "volume_Å³": 23.3, "moment_μB": 0.0}, "at_the_start": {"neighbours": {"N": {"count": 2, "shortest_Å": 2.13, "mean_Å": 2.16}, "Si": {"count": 2, "shortest_Å": 2.31, "mean_Å": 2.36}, "Ti": {"count": 4, "mean_Å": 2.99}}, "charge_e": -0.94, "volume_Å³": 23.0, "moment_μB": 0.0, "atoms_near": "N 0.79 -1.84 0.71; N -2.09 -0.68 0.16; Si -0.70 2.10 -0.65; Si 0.13 0.36 -2.39; Ti -1.41 -1.85 -1.51; Ti 2.02 -1.68 -0.97; Ti 2.52 1.05 -1.27; N 2.99 -0.40 0.26; N -1.64 -0.07 -2.58; N 1.35 1.77 2.15; Ti -3.17 0.36 -1.15; Ti 1.37 3.05 0.70; N -0.67 3.32 0.74; Si 0.39 -3.45 0.29; N -2.47 2.24 -1.03; Si -2.81 -1.56 1.41"}, "at_the_top": {"neighbours": {"N": {"count": 3, "shortest_Å": 1.93, "mean_Å": 2.15}, "Ti": {"count": 3, "shortest_Å": 2.84, "mean_Å": 3.14}}, "charge_e": 0.26, "volume_Å³": 24.4, "moment_μB": 0.0, "atoms_near": "N 0.46 -0.90 -1.64; N -0.59 1.77 0.81; N -0.96 -1.15 1.98; Ti 2.34 -0.90 -1.33; N -2.85 0.05 0.00; Ti -2.57 1.75 0.78; N 1.29 2.87 -0.90; Si -2.83 -0.46 -1.64; Ti 0.29 2.32 2.42; N 2.25 -2.54 0.02; Si 0.27 -2.31 -2.54; Ti -0.58 3.42 -0.21; Ti -2.89 -1.50 1.28"}, "moving_most_across_the_top": "the guest", "at_the_end": {"neighbours": {"N": {"count": 2, "shortest_Å": 2.02, "mean_Å": 2.03}, "Si": {"count": 1, "shortest_Å": 2.79, "mean_Å": 2.79}, "Ti": {"count": 5, "shortest_Å": 2.83, "mean_Å": 3.01}}, "charge_e": -0.04, "volume_Å³": 22.4, "moment_μB": 0.0, "cell's_moment_μB": 1.1}, "jump_Å": 4.07, "neighbours_left_behind": 7, "other_atoms_that_moved_over_1_Å": [], "band": [[0.0, 0.0], [0.2, 0.1], [0.9, 0.42], [1.4, 1.34], [1.9, 1.64], [2.1, 1.78], [2.2, 1.28], [2.5, 1.45], [3.2, 1.84], [3.8, 1.52], [4.1, 1.3]], "other_bands'_tops_eV": ["1.84"], "moved_with_spin": false, "rise_in_the_cell's_pressure_from_start_to_top_GPa": -0.12, "estimated_change_at_a_relaxed_volume_eV": {"barrier": 0.01}}, "notes_on_the_results": {"doubts": ["For the host's own atom: The motion across the top is chiefly that of other atoms, so the barrier of the hopping atom's own step may differ.", "At the start, a host atom lies over 1 Å from its place in the hop of the host's own atom.", "At the end, a host atom lies over 1 Å from its place in the hop of the host's own atom."]}}], "run_times": ["r²SCAN relaxations and elastic bands in our DFT code, for a hop into a vacancy, 4 runs (119 atoms): 31 to 42 s each on one H200.", "searches for lower electronic states, and single points in r²SCAN, PBEsol and RPBE, in our DFT code, 7 runs (119 to 120 atoms): 1,192 to 5,552 s each on 16 vCPUs (AMD EPYC, Intel Xeon).", "a search for paths on the learned potential PET-MAD-S 1.6, 4 runs (119 atoms): 709 to 1,154 s each on 4 vCPUs (AMD EPYC).", "r²SCAN relaxations and elastic bands in our DFT code, for a hop into a vacancy, 4 runs (119 atoms): 48 to 123 s each on one H100.", "searches for lower electronic states, and single points in r²SCAN, PBEsol and RPBE, in our DFT code, 9 runs (119 to 120 atoms): 38 to 164 s each on one H100.", "r²SCAN relaxations in our DFT code, of a guest on the host's site, 4 runs (120 atoms): 177 to 710 s each on 8 vCPUs (AMD EPYC, Intel Xeon).", "r²SCAN relaxation of an element's crystal in our DFT code, 2 runs (1 to 2 atoms): 10 to 26 s each on 8 vCPUs (AMD EPYC).", "PBEsol relaxation of an element's crystal in our DFT code, 2 runs (1 to 2 atoms): 7 to 22 s each on 8 vCPUs (AMD EPYC).", "RPBE relaxation of an element's crystal in our DFT code, 2 runs (1 to 2 atoms): 7 to 21 s each on 8 vCPUs (AMD EPYC)."]}